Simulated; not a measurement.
{"formula": "BiScO4", "space_group": "P2/c", "property": "electric field gradients and quadrupole couplings", "method": {"name": "r²SCAN", "program": "dft", "known_error": "In our tests on 74 crystals, 83 quadrupole couplings of various elements lay typically 10% from the measured ones, and within 25% four times in five, though small ones can be far off."}, "notes": ["The gradients are for atoms at rest. Vzz is the tensor's principal value of largest size. A coupling is the size of eQVzz/h, for the isotope's tabulated quadrupole moment Q (Stone, IAEA, INDC(NDS)-0833, 2021, and for Bi arXiv:2503.19488). A site's number counts its element's sites in the structure's order. The gradients are calculated with harder PAW data than usual, which can change the gradients at elements other than Bi by about a tenth.", "Spin–orbit coupling is left out, which can move the gradients at and beside Bi. In our tests it moved some heavy elements' by next to nothing, and Bi's in Bi₂Se₃ by over half.", "The remaining notes are on the crystal's structure and ground state.", "The gap in r²SCAN is typically 20 to 30% too narrow, by our tests."], "structure": {"cell": {"a": 4.903, "b": 5.804, "c": 5.324, "beta": 91.31}, "sites": [["Bi", "2e", 0, 0.1751, 0.25], ["Sc", "2f", 0.5, 0.6643, 0.25], ["O", "4g", 0.2291, 0.1057, 0.9253], ["O", "4g", 0.2723, 0.3964, 0.4205]], "relaxed_in": "r²SCAN", "starting_structure": "a calculated one from the Open Quantum Materials Database"}, "values": {"sites": {"Bi": {"Vzz_1e21_V_per_m2": -11.3, "asymmetry": 0.09, "Vzz_axis": "at 40° to its shortest bond (to O)", "isotope": "209Bi", "quadrupole_coupling_size_MHz": 115, "highest_NQR_line_MHz": 19.2}, "Sc": {"Vzz_1e21_V_per_m2": 1.81, "asymmetry": 0.45, "isotope": "45Sc", "quadrupole_coupling_size_MHz": 9.64, "highest_NQR_line_MHz": 2.02}, "O1": {"Vzz_1e21_V_per_m2": -10.0, "asymmetry": 0.77, "isotope": "17O", "quadrupole_coupling_size_MHz": 6.22, "highest_NQR_line_MHz": 1.71}, "O2": {"Vzz_1e21_V_per_m2": 12.6, "asymmetry": 0.2, "isotope": "17O", "quadrupole_coupling_size_MHz": 7.78, "highest_NQR_line_MHz": 2.31}}}, "ground_state": {"method": "r²SCAN", "program": "dft", "energy_above_hull_meV_per_atom": 23, "magnetic_order": "none"}, "notes_on_the_results": {"notes": ["By Löwdin's projections, Bi's p orbital along the axis of Vzz holds 0.56 electrons, and the two across it 0.55 each on average. These counts move charge from anions to cations, so they compare only between sites with like neighbours, and to about 0.03 electron. In our tests an imbalance of under 0.2 electron followed the gradient poorly."]}, "run_times": {"this_property": ["r²SCAN single point with electric field gradients (12 atoms, 256 k-points, 800 eV cutoff): 31 s on 4 vCPUs (AMD EPYC).", "r²SCAN single point (12 atoms, 256 k-points): 19 s on 4 vCPUs (AMD EPYC).", "Together these used 3.3 vCPU-minutes."]}}